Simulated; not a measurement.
{"formula": "HfTiO4", "space_group": "I4_1md", "property": "refractive index and optical absorption", "method": {"name": "r²SCAN by independent particles, moved to HSE06's gap, without excitons, local fields, phonons or spin–orbit coupling", "program": "dft", "known_error": "In our tests on 54 crystals with direct gaps over 1.2 eV, it missed the refractive index measured below the gap by 3% on average, while Abbe numbers were about a quarter too high, and absorption near the edge was often only half the measured."}, "notes": ["The onsets share the error of HSE06's gap. In our tests on 25 oxides of early transition metals to which it gave 2 to 4 eV, HSE06 missed the measured gap, mostly an edge of absorption, by 0.4 eV on average, and was usually too wide.", "The remaining notes are on the crystal's structure and ground state.", "The gap in r²SCAN is typically 20 to 30% too narrow, by our tests."], "values": {"refractive_index_at_long_wavelengths": 2.22, "electronic_permittivity": 4.94, "refractive_index_at_589_nm": 2.3, "refractive_index_at_589_nm_by_polarisation": {"across c": 2.25, "along c": 2.39}, "birefringence_at_long_wavelengths": 0.14, "birefringence_at_589_nm": 0.149, "abbe_number": 23, "onset_of_direct_absorption_at_1_per_μm_eV": 4.25, "onset_above_band_gap_eV": 0.28, "onset_of_direct_absorption_at_10_per_μm_eV": 4.63, "direct_absorption_at_589_nm_per_μm": 0, "efficiency_of_an_ideal_solar_cell_0.5_μm_thick_by_direct_absorption_percent": 0.0}, "measured": ["Measured on HfTiO4 (orthorhombic, Pbcn): refractive index 2.2 (film, at 550 nm, annealed, XPS Hf:Ti 0.38:0.62).", "Measured on HfTiO4 (orthorhombic, Pbcn): refractive index 2.08 (film, at 550 nm, as deposited, XPS Hf:Ti 0.48:0.52)."], "structure": {"cell": {"a": 6.678, "c": 6.177}, "sites": [["Hf", "4a", 0, 0, 0], ["Ti", "4a", 0, 0, 0.4995], ["O", "8b", 0, 0.1923, 0.2641], ["O", "8b", 0, 0.1966, 0.7374]], "relaxed_in": "r²SCAN", "starting_structure": "a calculated one from the Alexandria database"}, "ground_state": {"method": "r²SCAN", "program": "dft", "energy_above_hull_meV_per_atom": 50, "magnetic_order": "none"}, "notes_on_the_results": {"notes": ["Every transition is moved up by 1.24 eV, which makes the least direct gap 4.16 eV, as in HSE06. The band gap in HSE06 is 3.97 eV, and without phonons nothing is absorbed between the two.", "The transition across r²SCAN's least direct gap, at Γ, is forbidden or nearly so: its Kane energy 2|p|²/m is under 0.01 eV. The first transition at that point whose mean Kane energy is 1 eV or more lies 0.45 eV higher.", "Some polarisation reaches 1 per μm at 4.19 eV, and at 4.39 eV all of them do, a spread of 0.20 eV. By axis, it is first reached at 4.39 eV across c and 4.19 eV along c.", "Up to 11 eV, the mean ε₂, smoothed, has peaks of 6.8 at 5.1 eV and 6.6 at 8.6 eV.", "The remaining notes are on the crystal's structure and ground state.", "Another structure of this formula, one from the Materials Project in space group P1, lies 21 meV per atom below the crystal."]}, "run_times": {"this_property": ["HSE06 single point with band energies (12 atoms, 4×4×4 k-mesh, bands at 1 k-point): 23 s on 16 vCPUs (AMD EPYC).", "r²SCAN single point with independent-particle optics, 2 runs (12 atoms, 5×5×5 k-mesh): 15 s (1 k-point for the optics, 39 empty bands) and 87 s (53 empty bands) on 4 vCPUs (AMD EPYC).", "Together these used 13 vCPU-minutes."]}}